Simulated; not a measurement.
{"formula": "B13C2", "space_group": "R-3m", "property": "dilute substitutional solute", "of": {"solute": "O", "on_the_site_of": "C"}, "method": {"name": "r²SCAN supercell, relaxed in a fixed cell and corrected for its strain", "program": "dft", "known_error": "In pure non-magnetic metals, plain r²SCAN missed 22 measured heats of solution by 0.13 eV on average and up to 0.5, 32 changes of volume by 0.6 Å³ and up to 3.8, with transition metals' the worst, and 18 bindings with a vacancy by 0.07 eV and up to 0.2, and all three heats at saturation were 0.3 to 0.7 eV too high; no compound was checked."}, "notes": ["One atom of O took the place of one of C in a supercell of 105 atoms that repeats every 9.5 Å, and the atoms were relaxed in the fixed cell.", "No site between the atoms was calculated. Each relaxation kept its starting symmetry, so a lower form with less would have been missed. Zero-point motion and the entropy of vibrations are left out."], "values": {"replaces": "C", "heat_of_solution_from_its_element_eV": -3.78, "chemical_potential_of_the_replaced_atom_for_that_heat_from_its_element_eV": -0.69, "heat_of_solution_at_saturation_eV": 1.49, "change_of_volume_Å3_per_solute_atom": -0.2}, "structure": {"cell": {"a": 5.646, "c": 12.091}, "sites": [["B", "3a", 0, 0, 0], ["B", "18h", 0.1054, 0.8946, 0.3868], ["B", "18h", 0.1616, 0.8384, 0.1418], ["C", "6c", 0, 0, 0.1189]], "relaxed_in": "r²SCAN", "starting_structure": "a calculated one from the Materials Project"}, "ground_state": {"method": "r²SCAN", "program": "dft", "energy_above_hull_meV_per_atom": 0, "magnetic_order": "none"}, "notes_on_the_results": {"notes": ["Its heat of solution on C is −3.78 eV, counted from O₂ molecules, so dissolving it gives off heat. That is for the growth of the host that favours the solute most, with a chemical potential, counted from the element at 0 K, of −0.69 eV for C, in equilibrium with elemental B. At saturation the heat on C is 1.49 eV, with chemical potentials, counted from the elements at 0 K, of −5.27 eV for O and −0.69 eV for C, in equilibrium with elemental B and solid B₆O from the Materials Project. The higher that is, the less dissolves there. The other elements' sites weren't calculated, and may be cheaper.", "Relaxing moves the nearest atoms: 4 B by between 0.02 Å inwards and 0.13 Å outwards. By the cell's stress and the host's bulk modulus, each atom of O would hardly change the crystal's volume, by −0.2 Å³. No moment was put on the solute."]}, "run_times": {"this_property": ["Choice of a supercell: 1 s on 16 vCPUs (AMD EPYC).", "r²SCAN single point, 4 runs: from 25 s (15 atoms, 1,232 k-points) to 82 s (105 atoms, 176 k-points) on 16 vCPUs (AMD EPYC), summing to 2.7 min.", "r²SCAN relaxation in a fixed cell, 2 runs (105 atoms, 3×3×3 k-mesh): 33 s (6 steps) and 59 s (5 steps) on 16 vCPUs (AMD EPYC).", "Together these used 67 vCPU-minutes.", "Its runs, timed or not, include those on the perfect crystal, but not any shared ones behind its elements' energies and its competing phases."]}}